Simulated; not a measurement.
{"formula": "BiCuOS", "space_group": "P4/nmm", "property": "spin–orbit splittings at the band edges", "method": {"name": "r²SCAN with spin–orbit coupling", "program": "dft", "known_error": "In our tests on 11 semiconductors with no atom heavier than tellurium, r²SCAN's split-off energies were typically 5% under the measured ones (in Carrier and Wei, arXiv:cond-mat/0403409), while its gaps are usually too narrow, and its spin splittings have had only one test against measurement (Sakano et al., arXiv:1205.3005)."}, "notes": ["The bands, and so the gap, were made self-consistent with spin–orbit coupling, with no atom moved.", "The crystal has an inversion, which with time reversal keeps every level twofold, so no band's spins are split.", "Coordinates of k are in the reciprocal axes of the conventional cell.", "The remaining notes are on the crystal's structure and ground state.", "The ground state's two gaps alone don't show whether spin–orbit coupling has inverted the bands.", "r²SCAN puts Cu's and Ag's filled d levels too high, so such a compound's gap is typically 0.6 to 1.1 eV too narrow, and can close.", "With spin–orbit coupling a gap in r²SCAN is usually too narrow, unless the bands are inverted, so it needn't be nearer the real one than the gap without."], "caution": "Some of these results are doubtful; see the notes after them.", "values": {"r²SCAN_gap_without_the_coupling_eV": 0.76, "r²SCAN_gap_with_the_coupling_eV": 0.37, "valence_top_at": "near k = (0.17, 0.17, 0)", "conduction_bottom_at": "Z", "valence_spin_splitting_meV": 0, "valence_spin_splitting_coefficient_α_eV_Å": 0, "conduction_spin_splitting_meV": 0, "conduction_spin_splitting_coefficient_α_eV_Å": 0}, "measured": ["Measured: band gap 1.07 eV (powder, infrared diffuse reflectance).", "Measured: band gap 1.1 eV (tetragonal ZrCuSiAs type, powder, 300 K, UV-Vis diffuse reflectance)."], "structure": {"origin_choice": 2, "cell": {"a": 3.858, "c": 8.624}, "sites": [["Bi", "2c", 0.25, 0.25, 0.3525], ["Cu", "2a", 0.75, 0.25, 0], ["O", "2b", 0.75, 0.25, 0.5], ["S", "2c", 0.25, 0.25, 0.8353]], "relaxed_in": "r²SCAN", "starting_structure": "a calculated one, made by putting other elements into a structure from the Materials Project or the Crystallography Open Database and relaxing it with the learned potential PET-OMat"}, "ground_state": {"method": "r²SCAN", "program": "dft", "energy_above_hull_meV_per_atom": 0, "magnetic_order": "none"}, "notes_on_the_results": {"notes": ["In so narrow a gap the coupling may have inverted the bands, which this calculation doesn't check.", "Without the coupling, neither edge is a threefold level that lies clear of the other bands, so no split-off energy is given."]}, "run_times": {"this_property": ["r²SCAN+SOC single point with band energies (8 atoms, 128 k-points, with a search for the band edges over many further k-points): 12 s on 16 vCPUs (AMD EPYC)."]}}